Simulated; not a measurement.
{"formula": "CaFeCuC", "space_group": "P4/nmm", "property": "optical response and colour of a metal", "method": {"name": "r²SCAN", "program": "dft", "known_error": "In our tests on 21 metals, its reflectance near 633 nm missed the measured one by 4 percentage points in the median, but by 19 to 28 in copper, TiN and AuAl₂, and in an earlier test by 38 in VN."}, "notes": ["The spectrum is that of independent particles, without local fields or spin–orbit coupling. The free electrons' damping isn't calculated, but taken as 0.1 eV. The transitions between bands are smeared by 0.1 eV, and their lifetimes, which would smooth peaks and dips, are left out.", "A reflectance is a flat surface's at normal incidence, and the colour is that of its mirror reflection in daylight. They and ε are means over polarisations. The film is free-standing and has that mean ε, and the sunlight is AM1.5G. The sphere is far smaller than the wavelength, and a value for a range is a mean over photon energy. The dip is the lowest clear local minimum from 390 to 750 nm, and its place is only rough.", "r²SCAN puts the filled d bands of Cu too high, so any transitions from them begin too low, in a true metal by some tenths of an eV. These are the figures of the magnetic order that is given, and can change much with that order. The plasma energy and colour can be far off if the moments are false.", "The lowest plasmon is taken as the first energy at which ε₁ rises through zero with an ε₂ under 2, or under 5 if that zero is sharp. The strongest peak of energy loss can lie far higher. Over 8 eV ε₁ often grazes zero, so the plasmon can be many eV wide, and another zero could have counted. Its energy hasn't been tested against measurement.", "The remaining notes are on the crystal's structure and ground state.", "r²SCAN puts the magnetic metals Cr, Fe and Co too low in energy beside many of their compounds, so one that has been made can seem unstable, most of all where that element is among its competing phases."], "caution": "The crystal's structure or ground state is in some doubt; see the notes after the results.", "structure": {"origin_choice": 2, "cell": {"a": 3.434, "c": 9.851}, "sites": [["Ca", "2c", 0.25, 0.25, 0.2471], ["Fe", "2a", 0.75, 0.25, 0], ["Cu", "2b", 0.75, 0.25, 0.5], ["C", "2c", 0.25, 0.25, 0.9148]], "relaxed_in": "r²SCAN", "starting_structure": "a calculated one from the Alexandria database"}, "values": {"unscreened_plasma_energy_of_free_electrons_eV": 2.68, "least_unscreened_plasma_energy_over_polarisations_eV": 1.32, "polarisation_of_plasmon_and_onset": "across c", "lowest_plasmon_eV": 11.7, "interband_onset_eV": null, "reflectance_percent": {"450 nm": 45, "550 nm": 44, "633 nm": 50, "650 nm": 51}, "permittivity_at_633_nm": {"ε1": -3.1, "ε2": 14}, "dip_in_reflectance": {"wavelength_nm": 550, "reflectance_percent": 44}, "interband_ε2": {"0.5 eV": 45, "0.75 eV": 75, "1 eV": 33, "1.25 eV": 21, "1.5 eV": 13, "2 eV": 13, "3 eV": 8.3, "5 eV": 6.9}, "plasmonic_quality_−ε1/ε2_at_633_nm": 0.22, "colour_CIELAB": {"L*": 74, "a*": 2, "b*": 1, "C*": 2}, "sunlight_absorbed_by_an_opaque_piece_percent": 47, "daylight_through_a_10_nm_film_percent": 37, "width_of_hyperbolic_range_eV": 0.0, "absorption_of_a_small_sphere_in_water_um2_per_um3": {"400 to 700 nm": 21, "700 to 1350 nm": 6.9}, "mean_interband_ε2_from_800_to_2500_nm": 39}, "ground_state": {"method": "r²SCAN", "program": "dft", "energy_above_hull_meV_per_atom": 204, "magnetic_order": "antiferromagnetic", "kind_of_order_is_decided_in_this_method": false}, "notes_on_the_results": {"notes": ["The free electrons' plasma energy is 2.68 eV (3.2 across c and 1.3 along c). The plasmon is given for light polarised across c, where the crystal conducts best. That polarisation's ε₁ first rises through zero at 0.38 eV, but with an ε₂ of 69 that is too damped to count as a plasmon. The lowest zero that is sharp, or has little loss, is the plasmon at 11.70 eV.", "Up to 8 eV, the mean ε₂ of the transitions between bands has local peaks of 82 at 0.7 eV and 7.3 at 5.2 eV. For light polarised across c, the ε₂ of the transitions between bands is already over 1 at 0.3 eV, the lowest energy that is looked at, so no onset is given. A clear window, in which it stays under 1 just above the plasmon, is looked for only where the plasmon lies under 5 eV.", "At 633 nm, by axis, ε is −5.8 + 17i across c and 2.2 + 7.8i along c. Depending on the polarisation, it reflects 59% across c and 33% along c, a contrast of 25 points by the unrounded values.", "Between 0.5 and 5 eV, a small sphere of it in water absorbs with its most prominent peak at 3.40 eV, where its cross-section for each volume is 47 μm² per μm³ and ε is −1.4 + 5.6i for the polarisation that absorbs most. The sphere's plasmon needs ε₁ near −3.5 and a small ε₂.", "From 0.71 eV to 3.50 eV, ε₁ is negative for one polarisation and positive for another, and that is the widest of several such stretches. But to count as hyperbolic it has to be larger in size than ε₂ in both, and no such range is 0.05 eV wide. Within that stretch it comes nearest at 2.56 eV, where ε is −6.0 + 10i across c and 7.1 + 5.5i along c.", "The remaining notes are on the crystal's structure and ground state.", "The magnetic order is undecided, since the lowest states are too close to rank with confidence. DFT often gives a metal weak moments that the real one lacks, so this one's may not be real."]}, "run_times": {"this_property": ["r²SCAN single point with independent-particle optics (8 atoms, 768 k-points, 57 empty bands, k·p interpolation between the k-points, spin-polarised): 14 min on 16 vCPUs (AMD EPYC)."]}}